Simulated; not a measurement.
{"formula": "Sr2Au3In5", "space_group": "Cmc2_1", "property": "Bader charges", "method": {"name": "r²SCAN, with Bader's analysis of the density", "program": "our DFT code", "known_error": "In our tests on over 100 crystals, our DFT code's and VASP's mean charges of an element differed by 0.01 e in the median, and by about 0.3 e at most, in perchlorates, where our DFT code's match a calculation with all the electrons."}, "notes": ["Sites are numbered by element in the order of the structure's list, and are given only where an element's atoms differ by 0.05 e or more.", "A Bader charge is not an oxidation state: in a salt it's usually smaller, and in an alloy it also counts how the atoms share the space.", "Our own script averages the atoms' charges, and gives any maximum of the density on a bond between two like atoms of a non-metal or metalloid to those atoms.", "Electrons between the atoms, as in an electride, count as an atom's unless the density has a maximum there.", "The values leave out spin–orbit coupling."], "values": {"mean_charges_e": {"Sr": 1.37, "Au": -1.23, "In": 0.19}, "charges_of_unlike_sites_e": {"Au1": -1.23, "Au2": -1.2, "Au3": -1.27, "In1": 0.09, "In2": 0.11, "In3": 0.29, "In4": 0.32, "In5": 0.14}, "mean_basin_volumes_Å3": {"Sr": 19.1, "Au": 28.8, "In": 24.1}}, "structure": {"cell": {"a": 4.738, "b": 27.347, "c": 7.56}, "sites": [["Sr", "4a", 0, 0.019, 0], ["Sr", "4a", 0, 0.3247, 0.0479], ["Au", "4a", 0, 0.1087, 0.7396], ["Au", "4a", 0, 0.2737, 0.5563], ["Au", "4a", 0, 0.4516, 0.791], ["In", "4a", 0, 0.1007, 0.3521], ["In", "4a", 0, 0.2079, 0.2548], ["In", "4a", 0, 0.2063, 0.8525], ["In", "4a", 0, 0.377, 0.5124], ["In", "4a", 0, 0.4467, 0.1759]], "relaxed_in": "r²SCAN", "starting_structure": "a calculated one from the Alexandria database"}, "ground_state": {"method": "r²SCAN", "program": "our DFT code", "energy_above_hull_meV_per_atom": 13, "magnetic_order": "none"}, "run_times": {"this_property": ["Our DFT code, r²SCAN single point with Bader charges (20 atoms, 288 k-points): 1.8 min on 16 vCPUs (Intel Xeon)."]}}